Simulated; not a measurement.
{"formula": "La4Pd7Au", "space_group": "P-1", "property": "Bader charges", "method": {"name": "r²SCAN, with Bader's analysis of the density", "program": "our DFT code", "known_error": "In our tests on over 100 crystals, our DFT code's and VASP's mean charges of an element differed by 0.01 e in the median, and by about 0.3 e at most, in perchlorates, where our DFT code's match a calculation with all the electrons."}, "notes": ["Sites are numbered by element in the order of the structure's list, and are given only where an element's atoms differ by 0.05 e or more.", "A Bader charge is not an oxidation state: in a salt it's usually smaller, and in an alloy it also counts how the atoms share the space.", "Our own script averages the atoms' charges, and gives any maximum of the density on a bond between two like atoms of a non-metal or metalloid to those atoms.", "Electrons between the atoms, as in an electride, count as an atom's unless the density has a maximum there.", "The values leave out spin–orbit coupling."], "structure": {"cell": {"a": 5.742, "b": 5.868, "c": 8.315, "alpha": 72.12, "beta": 87.43, "gamma": 77.63}, "sites": [["La", "2i", 0.1488, 0.4527, 0.7916], ["La", "2i", 0.2579, 0.8885, 0.3562], ["Pd", "1a", 0, 0, 0], ["Pd", "2i", 0.2692, 0.3233, 0.456], ["Pd", "2i", 0.3059, 0.8909, 0.7412], ["Pd", "2i", 0.3389, 0.5545, 0.1183], ["Au", "1d", 0.5, 0, 0]], "relaxed_in": "r²SCAN", "starting_structure": "a calculated one from the Alexandria database"}, "values": {"mean_charges_e": {"La": 1.49, "Pd": -0.75, "Au": -0.67}, "charges_of_unlike_sites_e": {"La1": 1.46, "La2": 1.51, "Pd1": -0.56, "Pd2": -0.99, "Pd3": -0.74, "Pd4": -0.62}, "mean_basin_volumes_Å3": {"La": 21.4, "Pd": 21.9, "Au": 21.8}}, "ground_state": {"method": "r²SCAN", "program": "our DFT code", "energy_above_hull_meV_per_atom": 83, "magnetic_order": "none"}, "run_times": {"this_property": ["Our DFT code, r²SCAN single point with Bader charges (12 atoms, 405 k-points): 77 s on 16 vCPUs (Intel Xeon)."]}}